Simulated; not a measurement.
{"formula": "Ti3Zn7", "space_group": "C2/m", "property": "electric field gradients and quadrupole couplings", "method": {"name": "r²SCAN", "program": "dft", "known_error": "In our tests on 74 crystals, none a known magnet or with a U, 83 quadrupole couplings lay typically 10% from the measured ones, but small ones can be far off, and in four salts with nearly degenerate d orbitals Fe's Mössbauer splittings were mostly 1.6 to 3 times too large."}, "notes": ["The gradients are for atoms at rest. Vzz is the tensor's principal value of largest size. A coupling is the size of eQVzz/h, for the isotope's tabulated quadrupole moment Q (Stone, IAEA, INDC(NDS)-0833, 2021). A site's number counts its element's sites in the structure's order.", "The gradients are those of the magnetic state, whose order, uneven filling of the orbitals or slight distortion can give a site a gradient or an asymmetry that the structure's symmetry forbids. Where it makes a site's atoms differ, the largest is given. An NQR line leaves out the hyperfine field of that order, which would split it."], "caution": "Some of these results are doubtful; see the notes after them.", "structure": {"cell": {"a": 13.98, "b": 4.025, "c": 5.486, "beta": 107.71}, "sites": [["Ti", "2a", 0, 0, 0], ["Ti", "4i", 0.2038, 0, 0.6148], ["Zn", "2c", 0, 0, 0.5], ["Zn", "4i", 0.1981, 0, 0.1052], ["Zn", "4i", 0.393, 0, 0.1693], ["Zn", "4i", 0.4077, 0, 0.6786]], "relaxed_in": "r²SCAN", "starting_structure": "a calculated one from the Alexandria database"}, "values": {"sites": {"Ti1": {"Vzz_1e21_V_per_m2": 1.78, "asymmetry": 0.88, "isotope": "49Ti", "quadrupole_coupling_size_MHz": 10.6, "highest_NQR_line_MHz": 2.09}, "Ti2": {"Vzz_1e21_V_per_m2": 2.45, "asymmetry": 0.41, "isotope": "49Ti", "quadrupole_coupling_size_MHz": 14.7, "highest_NQR_line_MHz": 3.09}, "Zn1": {"Vzz_1e21_V_per_m2": -5.43, "asymmetry": 0.4, "Vzz_axis": "at 39° to its shortest bond (to Ti)", "isotope": "67Zn", "quadrupole_coupling_size_MHz": 16.0, "highest_NQR_line_MHz": 4.67}, "Zn2": {"Vzz_1e21_V_per_m2": -3.21, "asymmetry": 0.05, "Vzz_axis": "at 57° to its shortest bond (to Zn)", "isotope": "67Zn", "quadrupole_coupling_size_MHz": 9.48, "highest_NQR_line_MHz": 2.84}, "Zn3": {"Vzz_1e21_V_per_m2": 4.08, "asymmetry": 0.31, "Vzz_axis": "at 52° to its shortest bond (to Zn)", "isotope": "67Zn", "quadrupole_coupling_size_MHz": 12.0, "highest_NQR_line_MHz": 3.55}, "Zn4": {"Vzz_1e21_V_per_m2": 4.06, "asymmetry": 0.03, "Vzz_axis": "at 64° to its shortest bond (to Zn)", "isotope": "67Zn", "quadrupole_coupling_size_MHz": 12.0, "highest_NQR_line_MHz": 3.59}}}, "ground_state": {"method": "r²SCAN", "program": "dft", "energy_above_hull_meV_per_atom": 70, "magnetic_order": "ferrimagnetic", "kind_of_order_is_decided_in_this_method": false}, "notes_on_the_results": {"notes": ["At Ti1 and Ti2, a coarser mesh of k-points may change the gradient by up to a quarter, or by 0.04 × 10²¹ V/m² where it is small.", "Where the asymmetry is near 1, Vzz's sign and axis say little.", "The remaining notes are on the crystal's structure and ground state.", "The magnetic order is undecided, since the lowest states are too close to rank with confidence. DFT often gives a metal weak moments that the real one lacks, so this one's may not be real."]}, "run_times": {"this_property": ["r²SCAN single point with electric field gradients, 2 runs (10 atoms, spin-polarised): 94 s (1,440 k-points) and 3.0 min (3,000 k-points) on 16 vCPUs (AMD EPYC)."]}}